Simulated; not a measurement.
{"formula": "BaCuIn2Sn", "space_group": "I4mm", "property": "phonon-limited electrical resistivity", "method": {"name": "Harmonic phonons and their coupling to the electrons by linear response in PBEsol, with spin–orbit coupling, and then the Boltzmann equation, whose result our own script scales to the converged plasma energy", "program": "dft", "known_error": "In our tests on 16 heavy metals it gave 0.6 to 1.3 times the measured resistivities, and typically 0.85 times."}, "notes": ["The mesh of phonons stands for a supercell 12 Å wide. The electrons' smearing of 0.4 eV, with which the phonons were calculated, can hide a weak charge-density wave. For the sums over the Fermi surface, the phonons and their coupling were interpolated onto a much denser mesh.", "The resistivity that is given without an axis is the inverse of the conductivity's mean over directions, the mean free path is a mean too, and the plasma energy a root mean square.", "In our tests on 19 superconductors, which were without spin–orbit coupling, λ in PBEsol missed the value inferred from experiment by a factor of 1.4 on average.", "It's in PBEsol since we don't run r²SCAN's linear response with spin–orbit coupling."], "caution": "Some of these results are doubtful; see the notes after them.", "structure": {"cell": {"a": 4.736, "c": 11.811}, "sites": [["Ba", "2a", 0, 0, 0], ["Cu", "2a", 0, 0, 0.3738], ["In", "4b", 0, 0.5, 0.2627], ["Sn", "2a", 0, 0, 0.5976]], "relaxed_in": "r²SCAN", "starting_structure": "a guess, made by putting other elements into another crystal's structure, and relaxing or resizing it with learned potentials"}, "values": {"resistivity_300K_microohm_cm": 21, "resistivity_by_axis_300K_microohm_cm": {"a": 18, "c": 33}, "resistivity_rise_300K_percent_per_K": 0.34, "resistivity_77K_microohm_cm": 4.3, "resistivity_of_8nm_wire_along_best_of_three_axes_300K_microohm_cm": 36, "current_weighted_mean_free_path_300K_nm": 9.1, "drude_lifetime_300K_fs": 11, "electronic_thermal_conductivity_by_wiedemann_franz_300K_W_per_m_K": 35, "plasma_energy_eV": 4.7, "plasma_energy_by_axis_eV": {"a": 5.0, "c": 3.8}, "root_mean_square_fermi_speed_1e6_m_per_s": 0.73, "states_of_both_spins_at_fermi_level_per_eV_per_atom": 0.4, "electron_phonon_coupling_lambda": 0.4, "transport_electron_phonon_coupling": 0.39, "phonon_energy_below_which_half_of_the_transport_coupling_lies_meV": 10, "phonon_energy_below_which_half_of_the_resistivity_at_77K_lies_meV": 9.0}, "ground_state": {"method": "r²SCAN", "program": "dft", "energy_above_hull_meV_per_atom": 9, "magnetic_order": "none"}, "notes_on_the_results": {"notes": ["The values aren't for the structure given, but for the one to which it relaxes again in PBEsol without spin–orbit coupling, where its volume is 3.6% smaller.", "The density of states is averaged over much less than 0.1 eV, and a mean over that range differs from it.", "In μΩ cm, the resistivity is 1207 times the transport coupling, λ_tr, over the square of the plasma energy in eV, times 0.98 for how fully 300 K excites the phonons, and times 0.99 for the rest: the current favours the states that scatter least, and the bands change within kT of the Fermi level. The rise with temperature and the value at 77 K are by Ziman's formula, which at 77 K lay 10 to 80% above the full Boltzmann equation in our tests.", "The wire is a square one along a, the best of three directions at right angles, whose walls scatter every electron diffusely. Wires in other directions may differ: in our two tests on cubic metals, they gave up to 7% more in NiAl, and about twice as much in ReO₃.", "The mean free path isn't scaled to the converged plasma energy, and its convergence with the mesh for the Fermi surface wasn't checked. With an eighth of the points on the mesh for the Fermi surface, the resistivity comes out within 1%, and changes by up to 2% along single directions, and the wire's differs by under 1%. The full mesh's density of states is within 3% of the converged one. The phonons' own mesh wasn't refined. The phonons were calculated directly at none of the wavevectors that would double the primitive cell, so an instability there could be missed."]}, "run_times": {"this_property": ["PBEsol single point, 2 runs (5 atoms): 6 s (75 k-points) and 19 s (864 k-points) on 4 vCPUs (Intel Xeon).", "PBEsol relaxation, 2 runs (5 atoms): 22 s (288 k-points, 6 steps) and 34 s (864 k-points, 5 steps) on 4 vCPUs (Intel Xeon).", "PBEsol+SOC DFPT electron–phonon coupling with its ground state, Boltzmann resistivity and Eliashberg equations (5 atoms, 243 k-points, 9-point q-mesh, 9,000-point fine k- and q-mesh): 72 min on 60 vCPUs (AMD EPYC).", "Together these used 73 vCPU-hours."]}}